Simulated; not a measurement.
{"formula": "Pb3GeO5", "space_group": "P2_1", "property": "Seebeck coefficient against doping and temperature", "of": {"carriers": "electrons"}, "method": {"name": "Boltzmann equation at a constant relaxation time, on HSE06's bands with spin–orbit coupling, as our own script fitted them to its levels and r²SCAN's", "program": "The DFT code and BoltzTraP2 26.3.1", "known_error": "In our only tests with gaps over 1 eV in r²SCAN, on three oxides and TiCoSb, whose gaps reach 2.2 eV, it fell short of all 14 measured coefficients, typically by a third. Our checks add no k-points between the lines that a note describes, so a value can occasionally be off by several times what they show, above all where many bands cross near an edge, as in a supercell."}, "notes": ["Each mass is that of one parabolic band with as many electrons and the same conductivity or Seebeck coefficient.", "The values without an axis are for grains of all orientations side by side. In so low a symmetry the axes are the conductivity's principal ones, which are found anew at each doping and temperature.", "While one sign of carrier conducts, the coefficient depends on how the relaxation time changes with energy, and not on its length. The second set of values has scattering in proportion to the density of states, which in doped crystals missed measurements by more, nearly always falling short, and sometimes had the wrong sign.", "The highest power factor is sought among the dopings of 10¹⁷ to 10²¹ per cm³ that give the coefficient the carriers' own sign, and leave the Fermi level within 0.5 eV of the gap.", "Doping only moves the Fermi level in the static crystal's bands, which is crude at 10²¹ per cm³. Phonon drag and polarons are left out, and whether the crystal can be so doped or so heated isn't calculated.", "The remaining notes are on the crystal's structure and ground state.", "The gap in r²SCAN is typically 20 to 30% too narrow, by our tests.", "With spin–orbit coupling a gap in r²SCAN is usually too narrow, so it needn't be nearer the real one than the gap without."], "caution": "The crystal's structure or ground state is in some doubt; see the notes after the results.", "values": {"net_doping_per_cm3": [1e+18, 1e+19, 1e+20, 1e+21], "seebeck_coefficient_microvolt_per_K": {"300 K": [-485, -288, -113, -32], "600 K": [-572, -375, -187, -63], "900 K": [-629, -431, -239, -91]}, "seebeck_coefficient_with_scattering_by_density_of_states_microvolt_per_K": {"300 K": [-449, -253, -80, 7], "600 K": [-524, -326, -137, 1], "900 K": [-568, -370, -177, -15]}, "seebeck_coefficient_by_axis_microvolt_per_K": {"best conducting": {"300 K": [-481, -285, -111, -29], "600 K": [-568, -370, -183, -58], "900 K": [-623, -425, -233, -83]}, "second": {"300 K": [-480, -283, -106, -43], "600 K": [-562, -364, -176, -79], "900 K": [-621, -424, -237, -108]}, "third": {"300 K": [-512, -315, -134, -22], "600 K": [-604, -406, -215, -54], "900 K": [-657, -458, -260, -91]}}, "conductivity_over_relaxation_time_1e18_per_ohm_m_s": {"300 K": [0.038, 0.38, 3.7, 27], "600 K": [0.036, 0.36, 3.5, 26], "900 K": [0.033, 0.33, 3.2, 23]}, "conductivity_over_relaxation_time_by_axis_1e18_per_ohm_m_s": {"best conducting": {"300 K": [0.07, 0.69, 6.6, 45], "600 K": [0.064, 0.64, 6.1, 42], "900 K": [0.057, 0.57, 5.4, 38]}, "second": {"300 K": [0.03, 0.3, 2.8, 22], "600 K": [0.027, 0.27, 2.5, 21], "900 K": [0.023, 0.23, 2.2, 19]}, "third": {"300 K": [0.014, 0.14, 1.7, 15], "600 K": [0.017, 0.17, 1.8, 14], "900 K": [0.018, 0.18, 1.8, 13]}}, "fermi_level_above_the_conduction_band_bottom_eV": {"300 K": [-0.08, -0.02, 0.07, 0.33], "600 K": [-0.22, -0.1, 0.04, 0.31], "900 K": [-0.38, -0.2, -0.01, 0.28]}, "conductivity_mass_in_electron_masses": {"300 K": [0.74, 0.74, 0.76, 1.0], "600 K": [0.78, 0.79, 0.81, 1.1], "900 K": [0.86, 0.87, 0.89, 1.2]}, "seebeck_mass_in_electron_masses": {"300 K": [0.93, 0.93, 0.9, 1.1], "600 K": [0.92, 0.92, 0.92, 1.1], "900 K": [0.95, 0.95, 0.96, 1.1]}, "highest_power_factor_over_relaxation_time_1e10_W_per_m_K2_s": {"300 K": 4.8, "600 K": 13, "900 K": 22}, "doping_at_that_power_factor_per_cm3": {"300 K": 7e+19, "600 K": 2e+20, "900 K": 4e+20}, "seebeck_coefficient_at_that_power_factor_microvolt_per_K": {"300 K": -138, "600 K": -139, "900 K": -145}, "gap_of_these_bands_eV": 3.14}, "structure": {"cell": {"a": 5.314, "b": 10.552, "c": 5.543, "beta": 93.17}, "sites": [["Pb", "2a", 0.0058, 0, 0.019], ["Pb", "2a", 0.0146, 0.7332, 0.4953], ["Pb", "2a", 0.476, 0.2487, 0.0526], ["Ge", "2a", 0.4758, 0.0082, 0.5536], ["O", "2a", 0.1248, 0.6936, 0.8933], ["O", "2a", 0.2, 0.5434, 0.4029], ["O", "2a", 0.3332, 0.0691, 0.8109], ["O", "2a", 0.3296, 0.0904, 0.3058], ["O", "2a", 0.4265, 0.8446, 0.5323]], "relaxed_in": "r²SCAN", "starting_structure": "a measured one from the Crystallography Open Database"}, "ground_state": {"method": "r²SCAN", "program": "dft", "energy_above_hull_meV_per_atom": 0, "magnetic_order": "none"}, "notes_on_the_results": {"notes": ["The bands are r²SCAN's, corrected by a fit to HSE06's own levels at 37 k-points. Near the edges the fit misses a point that is left out of it by about 3 meV, on average.", "The bands have a gap of 3.14 eV, against a gap of 2.59 eV in r²SCAN with spin–orbit coupling.", "Within 0.3 eV of their bottom, the conduction bands have minima at the zone-boundary point k = (0.5, 0, −0.5) (one valley). Here k is in the reciprocal axes of the conventional cell. Valleys with a barrier of under 15 meV between them count as one. Where two bands cross, the interpolation can make the crossing look like a valley.", "The sums count the calculated bands' states within 1.2 eV of the band edges, with BoltzTraP2's limit on the Fermi function's argument (fd._FD_XMAX) set to 60. For the second set, our script finds the mean squared velocity at each energy in bins of 0.005 meV, on up to eight randomly shifted k-meshes.", "BoltzTraP2 interpolated the bands from 1,179 k-points that symmetry leaves distinct, and misses further points near the edges by about 1 meV. The crystal's lattice planes lie up to 10.6 Å apart, so each k-point near a band edge was put on a line of 16 across the zone, at right angles to those planes. As a check, the sums were repeated with lines of half as many, and with a Fourier series that is smoother from one line to the next, each time with other random shifts. That changes the given tables of Seebeck coefficients and conductivities by 2% or less, with a coefficient's size taken as at least 86 μV/K and at most 500.", "The remaining notes are on the crystal's structure and ground state.", "Learned potentials relaxed some other structures of this formula and put them higher, and DFT didn't calculate them, so one may still be lower."]}, "run_times": {"this_property": ["r²SCAN+SOC single point with band energies, 6 runs (18 atoms, 36 k-points): from 12 s (bands at 4 k-points) to 80 s (bands at 86 k-points) on 16 vCPUs (AMD EPYC), summing to 4.8 min.", "Gaussian-process model of a hybrid's correction to the bands, 3 runs: 2 to 3 s each on 4 vCPUs (Intel Xeon), summing to 8 s.", "HSE06+SOC single point with band energies, 3 runs (18 atoms, 12 k-points, light settings): from 1.8 min to 2.2 min (both of those: bands at 9 k-points) on 32 vCPUs, summing to 6.1 min.", "r²SCAN+SOC single point with band energies, 11 runs (18 atoms, 36 k-points): from 97 s (bands at 84 k-points) to 11 min (bands at 83 k-points) on 16 vCPUs (Intel Xeon), summing to 48 min.", "BoltzTraP2, band interpolation and Boltzmann transport, 3 runs (18 atoms, 18 bands): from 17 s (628 irreducible k-points) to 32 s (1,179 irreducible k-points) on 4 vCPUs (AMD EPYC), summing to 76 s.", "BoltzTraP2, band interpolation and search for valleys (18 atoms, 18 bands, 266 irreducible k-points): 3 s on 4 vCPUs (AMD EPYC).", "Together these used 18 vCPU-hours."]}}